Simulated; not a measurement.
{"formula": "KVBr3", "space_group": "P6_3/mmc", "property": "relaxed structure and formation energy", "method": {"name": "r²SCAN+U+rVV10 (U = 1 eV on V)", "program": "dft", "known_error": "On oxides and halides with a U in our tests, it missed measured formation enthalpies by 0.03 eV per atom and volumes by 2% on average. Its competing phases and elements may have used any of our builds. Put on one zero, their energies agreed within 0.13 meV per atom in nine of ten, but about one magnetic run in fifty ended in another state."}, "notes": ["A learned potential took the relaxation's first steps, and DFT finished it. No distortion of lower symmetry was looked for, except any that an order of spins or orbitals brings, so the crystal may be unstable against one.", "The hull is built from a list of measured and predicted phases of these elements, in the same method. Most of those were relaxed by a learned potential and then loosely by DFT, which in a few left the potential's cell as it was.", "The energies of the metals with a U, and of O₂, F₂ and Cl₂, each have a shift that is fitted to measured formation enthalpies.", "The formation energy is relative to bcc K, V's fitted energy and solid Br₂.", "Its gap is called direct or indirect in the zone of the magnetic cell, which is twice as large as the crystal's primitive cell and folds its bands.", "In our tests on five chlorides and bromides, the gap in r²SCAN with a U was up to 1.5 eV too narrow.", "r²SCAN+U+rVV10 can choose the wrong magnetic order, or give one to a crystal that really has none."], "values": {"formation_energy_eV_per_atom": -1.509, "energy_above_hull_meV_per_atom": 19, "band_gap_eV": 3.11, "gap_is_direct": false, "least_direct_gap_eV": 3.14, "density_g_per_cm3": 3.79, "volume_Å3_per_atom": 28.87, "magnetic_order": "antiferromagnetic", "kind_of_order_is_decided_in_this_method": true, "net_moment_μB_per_formula_unit": 0.0, "dimensions_of_bonding": 3, "is_polar": false, "nearest_neighbours_Å": {"V–Br": 2.63, "K–Br": 3.66}, "neighbours": {"K": "12 Br (6 at 3.66 and 6 at 3.76 Å) [KBr₁₂ anticuboctahedron]", "V": "6 Br at 2.63 Å and 2 V at 3.12 Å [VBr₆ octahedron]", "Br": "2 V at 2.63 Å (73° apart) and 4 K (2 at 3.66 and 2 at 3.76 Å)"}, "lowest_mixture_of_other_formulas": [{"formula": "K4VBr6", "space_group": "R-3c", "share_of_atoms": 0.55, "formation_energy_eV_per_atom": -1.775, "structure_is_by_analogy": true}, {"formula": "VBr2", "space_group": "P-3m1", "share_of_atoms": 0.45, "formation_energy_eV_per_atom": -1.209, "structure_is_from": "the Materials Project"}], "energy_above_that_mixture_meV_per_atom": 11}, "structure": {"cell": {"a": 7.314, "c": 6.231}, "sites": [["K", "2c", "1/3", "2/3", 0.25], ["V", "2a", 0, 0, 0], ["Br", "6h", 0.8328, 0.6656, 0.25]], "relaxed_in": "r²SCAN+U+rVV10 (U = 1 eV on V)", "before_relaxation": {"source": "a guess, made by putting other elements into another crystal's structure, and relaxing or resizing it with learned potentials", "space_group": "P6_3/mmc", "cell": {"a": 7.47, "c": 6.465}, "sites": [["K", "2c", "1/3", "2/3", 0.25], ["V", "2a", 0, 0, 0], ["Br", "6h", 0.8378, 0.6756, 0.25]]}}, "notes_on_the_results": {"notes": ["Through its 6 Br, V shares faces with 2 V. That count leaves out K.", "The crystal lies 19 meV per atom above another structure of this formula, one built by analogy with a form of KMnBr₃, in space group Pnma. That structure has a formation energy of −1.528 eV per atom and 27.3 Å³ per atom, and is listed with 20 atoms in its primitive cell. On its own mesh of k-points, that structure's gap is 3.1 eV in r²SCAN+U+rVV10 (a full calculation may find another magnetic order, and a gap that differs by about 1 eV).", "Occupations of the d shells' natural orbitals, out of 1 for each spin, with U = 1 eV on V: V, majority 0.99 × 2, 0.97, 0.18 × 2 and minority 0.14 × 2, 0.06, 0.03 × 2."]}, "run_times": {"relaxation_and_ground_state": ["The learned potential PET-OMat, first guess at the structure, which DFT may not use (10 atoms): 6 s on 4 vCPUs (AMD EPYC).", "r²SCAN+U+rVV10 single point, 8 runs (spin-polarised): from 5 s (10 atoms, 3×3×3 k-mesh, light settings) to 26 s (10 atoms, 36 k-points) on 4 vCPUs, summing to 83 s.", "r²SCAN+U+rVV10 single point, 4 runs (20 atoms, spin-polarised): from 5 s (32 k-points, light settings) to 19 s (90 k-points) on 16 vCPUs, summing to 41 s.", "r²SCAN+U+rVV10 relaxation (10 atoms, 36 k-points, spin-polarised, 6 steps): 14 s on 4 vCPUs (AMD EPYC).", "r²SCAN+U+rVV10 relaxation (20 atoms, 18 k-points, spin-polarised, 5 steps): 17 s on 16 vCPUs (Intel Xeon).", "r²SCAN+U+rVV10 single point (10 atoms, 3×3×3 k-mesh, light settings): 5 s on 4 vCPUs (AMD EPYC).", "r²SCAN+U+rVV10 single point with band energies, 2 runs (20 atoms, 90 k-points, spin-polarised): 38 s (bands at 44 k-points) and 43 s (bands at 49 k-points) on 16 vCPUs (Intel Xeon).", "Together these used 44 vCPU-minutes."]}}